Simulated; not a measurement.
{"formula": "KAg2NbSe4", "space_group": "Ama2", "property": "orbital make-up of the electronic states", "method": {"name": "r²SCAN+rVV10, with Löwdin's projections of the states", "program": "our DFT code", "known_error": "In our tests on 61 crystals, our DFT code and VASP agreed within 0.05 eV on a centre and 1 point on a share nine times in ten, but another choice of orbitals often changes a share by 10 to 60% of itself, and typically moves a centre by 0.1 eV, or by 0.3 for an early metal's d and 0.7 for a metal's p."}, "notes": ["Our DFT code projects the states on free atoms' orbitals, made orthogonal by Löwdin's method, and our own script averages over energy, so counts and shares are approximate.", "A shell's centre is the mean energy of the middle 80% of its filled states, over all its element's atoms, and its marks are the means around their 10% and 90% points. Its count includes its share of the bonds, so a formally empty shell has one too.", "Energies are from the valence-band top, and states are counted down to −12 eV, or −17 for K 3p, Nb 4d and Se 4p. A shell may have gaps between its marks, so its centre is a mean and needn't be a level. Weight in a distant band can pull a mark far out, and the centre too.", "The shares of the highest filled and the lowest empty state are means over any states that are degenerate with them. Those within 0.3 eV can differ, since a flatter band nearby can outweigh that state.", "The rest of the states lies in shells that aren't named, such as most elements' outer s, or in no orbital, as between the atoms. Most metals' empty p shells aren't projected on, so their neighbours' counts and shares take in part of that weight.", "These states are calculated without spin–orbit coupling, which would split Se 4p.", "The remaining notes are on the crystal's structure and ground state.", "r²SCAN+rVV10 puts Cu's and Ag's filled d levels too high, so such a compound's gap is typically 0.6 to 1.1 eV too narrow, and can close."], "structure": {"cell": {"a": 7.883, "b": 19.552, "c": 6.019}, "sites": [["K", "4b", 0.25, 0.1833, 0], ["Ag", "4a", 0, 0, 0.2817], ["Ag", "4b", 0.25, 0.3809, 0.2277], ["Nb", "4b", 0.25, 0.3839, 0.7269], ["Se", "4b", 0.25, 0.2802, 0.5107], ["Se", "4b", 0.25, 0.4875, 0.4903], ["Se", "8c", -0.0076, 0.3786, 0.9548]], "relaxed_in": "r²SCAN+rVV10", "starting_structure": "a calculated one from the Materials Project"}, "values": {"filled_shells": {"K 3p": {"electrons_per_atom": 6.0, "centre_eV": -14.15, "lower_mark_eV": -14.2, "upper_mark_eV": -14.1}, "Ag 4d": {"electrons_per_atom": 9.7, "centre_eV": -3.93, "lower_mark_eV": -4.9, "upper_mark_eV": -1.9}, "Nb 4d": {"electrons_per_atom": 4.1, "centre_eV": -2.9, "lower_mark_eV": null, "upper_mark_eV": -1.6}, "Se 4p": {"electrons_per_atom": 4.6, "centre_eV": -2.51, "lower_mark_eV": -4.7, "upper_mark_eV": -0.6}}, "shares_within_0.3_eV_of_the_valence_band_top_percent": {"Se 4p": 77, "Ag 4d": 18, "Nb 4d": 2, "the rest": 3}, "shares_within_0.3_eV_of_the_conduction_band_bottom_percent": {"Nb 4d": 57, "Se 4p": 29, "Ag 4d": 3, "the rest": 11}, "shares_of_the_highest_filled_state_percent": {"Se 4p": 79, "Ag 4d": 18, "Nb 4d": 2, "the rest": 1}, "shares_of_the_lowest_empty_state_percent": {"Nb 4d": 54, "Se 4p": 27, "Ag 4d": 4, "the rest": 15}}, "ground_state": {"method": "r²SCAN+rVV10", "program": "our DFT code", "energy_above_hull_meV_per_atom": 21, "magnetic_order": "none"}, "notes_on_the_results": {"notes": ["Part of Nb 4d lies far down, among the s bands, which pull its lower mark down to −7.7 eV, so that isn't given as a value.", "The highest energy at which K 3p holds most of the states is −14.13 eV, and the next band begins 0.75 eV above that."]}, "run_times": {"this_property": ["Our DFT code, r²SCAN+rVV10 single point with density of states (16 atoms, 100 k-points, 700-point k-mesh for the density of states): 2.0 min on 16 vCPUs (AMD EPYC)."]}}